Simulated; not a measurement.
{"formula": "Ca2Rh2InSn3", "space_group": "Cm", "property": "Bader charges", "method": {"name": "r²SCAN, with Bader's analysis of the density", "program": "our DFT code", "known_error": "In our tests on over 100 crystals, our DFT code's and VASP's mean charges of an element differed by 0.01 e in the median, and by about 0.3 e at most, in perchlorates, where our DFT code's match a calculation with all the electrons."}, "notes": ["Sites are numbered by element in the order of the structure's list, and are given only where an element's atoms differ by 0.05 e or more.", "A Bader charge is not an oxidation state: in a salt it's usually smaller, and in an alloy it also counts how the atoms share the space.", "Our own script averages the atoms' charges, and gives any maximum of the density on a bond between two like atoms of a non-metal or metalloid to those atoms.", "Electrons between the atoms, as in an electride, count as an atom's unless the density has a maximum there.", "The values leave out spin–orbit coupling."], "structure": {"cell": {"a": 10.785, "b": 4.384, "c": 7.516, "beta": 90.39}, "sites": [["Ca", "2a", 0, 0, 0], ["Ca", "2a", 0.1323, 0, 0.5016], ["Rh", "2a", 0.2761, 0, 0.9974], ["Rh", "2a", 0.8542, 0, 0.5091], ["In", "2a", 0.4218, 0, 0.2998], ["Sn", "2a", 0.4201, 0, 0.7011], ["Sn", "2a", 0.7103, 0, 0.8023], ["Sn", "2a", 0.7161, 0, 0.2051]], "relaxed_in": "r²SCAN", "starting_structure": "a calculated one from the Open Quantum Materials Database"}, "values": {"mean_charges_e": {"Ca": 1.38, "Rh": -1.2, "In": 0.0, "Sn": -0.12}, "charges_of_unlike_sites_e": {"Sn1": -0.1, "Sn2": -0.08, "Sn3": -0.19}, "mean_basin_volumes_Å3": {"Ca": 14.2, "Rh": 23.6, "In": 24.3, "Sn": 26.0}}, "ground_state": {"method": "r²SCAN", "program": "our DFT code", "energy_above_hull_meV_per_atom": 0, "magnetic_order": "none"}, "run_times": {"this_property": ["Our DFT code, r²SCAN single point with Bader charges (8 atoms, 540 k-points): 19 s on 16 vCPUs (AMD EPYC)."]}}